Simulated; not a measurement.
{"formula": "C16H10O6", "space_group": "P2_1/c", "property": "electric field gradients and quadrupole couplings", "method": {"name": "r²SCAN+rVV10", "program": "dft", "known_error": "In our tests on 74 crystals, 83 quadrupole couplings of various elements lay typically 10% from the measured ones, and within 25% four times in five, though small ones can be far off."}, "notes": ["The gradients are for atoms at rest. Vzz is the tensor's principal value of largest size. A coupling is the size of eQVzz/h, for the isotope's tabulated quadrupole moment Q (Stone, IAEA, INDC(NDS)-0833, 2021). A site's number counts its element's sites in the structure's order.", "Our tests had no ²H. Where water or a CH₃, NH₃ or NH₄ group turns, a measured coupling is an average, and can be far smaller.", "The remaining notes are on the crystal's structure and ground state.", "In a crystal of molecules, the gap in r²SCAN+rVV10 was typically 35 to 45% narrower than by G₀W₀ in our tests."], "caution": "Some of these results are doubtful; see the notes after them.", "structure": {"cell": {"a": 7.824, "b": 7.948, "c": 10.552, "beta": 111.52}, "sites": [["C", "4e", 0.0122, 0.0435, 0.4383], ["C", "4e", 0.1248, 0.681, 0.1244], ["C", "4e", 0.143, 0.6623, 0.574], ["C", "4e", 0.1898, 0.0397, 0.7759], ["C", "4e", 0.2405, 0.6314, 0.2532], ["C", "4e", 0.2773, 0.5552, 0.659], ["C", "4e", 0.3754, 0.7365, 0.3389], ["C", "4e", 0.3914, 0.6043, 0.7899], ["H", "4e", 0.0559, 0.6245, 0.4722], ["H", "4e", 0.2049, 0.1836, 0.4199], ["H", "4e", 0.2936, 0.0691, 0.1225], ["H", "4e", 0.4626, 0.6955, 0.44], ["H", "4e", 0.4937, 0.5177, 0.8538], ["O", "4e", 0.0405, 0.0879, 0.6695], ["O", "4e", 0.1919, 0.0854, 0.4731], ["O", "4e", 0.2638, 0.1318, 0.8729]], "relaxed_in": "r²SCAN+rVV10", "starting_structure": "a measured one from the Crystallography Open Database"}, "values": {"sites": {"C1": {"Vzz_1e21_V_per_m2": 3.49, "asymmetry": 0.86}, "C2": {"Vzz_1e21_V_per_m2": 2.59, "asymmetry": 0.65}, "C3": {"Vzz_1e21_V_per_m2": 2.89, "asymmetry": 0.11}, "C4": {"Vzz_1e21_V_per_m2": -3.58, "asymmetry": 0.93}, "C5": {"Vzz_1e21_V_per_m2": 2.05, "asymmetry": 0.77}, "C6": {"Vzz_1e21_V_per_m2": 3.49, "asymmetry": 0.04}, "C7": {"Vzz_1e21_V_per_m2": 3.39, "asymmetry": 0.17}, "C8": {"Vzz_1e21_V_per_m2": 3.27, "asymmetry": 0.06}, "H1": {"Vzz_1e21_V_per_m2": 2.89, "asymmetry": 0.05, "isotope": "2H", "quadrupole_coupling_size_MHz": 0.2, "highest_NQR_line_MHz": 0.152}, "H2": {"Vzz_1e21_V_per_m2": 3.03, "asymmetry": 0.18, "isotope": "2H", "quadrupole_coupling_size_MHz": 0.21, "highest_NQR_line_MHz": 0.167}, "H3": {"Vzz_1e21_V_per_m2": 2.84, "asymmetry": 0.05, "isotope": "2H", "quadrupole_coupling_size_MHz": 0.197, "highest_NQR_line_MHz": 0.15}, "H4": {"Vzz_1e21_V_per_m2": 2.78, "asymmetry": 0.05, "isotope": "2H", "quadrupole_coupling_size_MHz": 0.192, "highest_NQR_line_MHz": 0.146}, "H5": {"Vzz_1e21_V_per_m2": 2.84, "asymmetry": 0.05, "isotope": "2H", "quadrupole_coupling_size_MHz": 0.196, "highest_NQR_line_MHz": 0.15}, "O1": {"Vzz_1e21_V_per_m2": 14.1, "asymmetry": 0.53, "Vzz_axis": "at 36° to its shortest bond (to C)", "isotope": "17O", "quadrupole_coupling_size_MHz": 8.71, "highest_NQR_line_MHz": 2.49}, "O2": {"Vzz_1e21_V_per_m2": 16.1, "asymmetry": 0.78, "Vzz_axis": "at 49° to the line to its nearest atom, an H", "isotope": "17O", "quadrupole_coupling_size_MHz": 9.96, "highest_NQR_line_MHz": 2.73}, "O3": {"Vzz_1e21_V_per_m2": -13.4, "asymmetry": 0.28, "Vzz_axis": "at 89° to its shortest bond (to C)", "isotope": "17O", "quadrupole_coupling_size_MHz": 8.3, "highest_NQR_line_MHz": 2.45}}}, "ground_state": {"method": "r²SCAN+rVV10", "program": "dft", "energy_above_hull_meV_per_atom": 217, "magnetic_order": "none"}, "notes_on_the_results": {"notes": ["By Löwdin's projections, O1's p orbital along the axis of Vzz holds 1.28 electrons, and the two across it 1.69 each on average; O2's p orbital along the axis of Vzz holds 1.32 electrons, and the two across it 1.78 each on average; O3's p orbital along the axis of Vzz holds 1.80 electrons, and the two across it 1.49 each on average. These counts move charge from anions to cations, so they compare only between sites with like neighbours, and to about 0.03 electron. In our tests such counts followed large changes of a gradient, but not always those of about 10%.", "Where the asymmetry is near 1, Vzz's sign and axis say little.", "The remaining notes are on the crystal's structure and ground state.", "Its volume ends 6% smaller than in the measured structure from which it began. The calculation leaves out thermal and zero-point expansion."]}, "run_times": {"this_property": ["r²SCAN+rVV10 single point with electric field gradients (64 atoms, 72 k-points): 16 s on 16 vCPUs (AMD EPYC).", "r²SCAN+rVV10 single point (64 atoms, 72 k-points): 35 s on 16 vCPUs (Intel Xeon).", "Together these used 14 vCPU-minutes."]}}